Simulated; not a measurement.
{"formula": "CeWO4Br", "space_group": "Pc", "property": "electric field gradients and quadrupole couplings", "method": {"name": "r²SCAN+U (U = 1 eV on Ce and 3 eV on W)", "program": "dft", "known_error": "In our tests on 74 crystals, none a known magnet or with a U, 83 quadrupole couplings lay typically 10% from the measured ones, but small ones can be far off, and in four salts with nearly degenerate d orbitals Fe's Mössbauer splittings were mostly 1.6 to 3 times too large."}, "notes": ["The gradients are for atoms at rest. Vzz is the tensor's principal value of largest size. A coupling is the size of eQVzz/h, for the isotope's tabulated quadrupole moment Q (Stone, IAEA, INDC(NDS)-0833, 2021). A site's number counts its element's sites in the structure's order.", "Spin–orbit coupling is left out, which can move the gradients at and beside Ce and W. In our tests it moved some heavy elements' by next to nothing, and Bi's in Bi₂Se₃ by over half.", "We haven't compared a gradient at W1 and W2 with measurement, so the known error doesn't cover it.", "The gradients are those of the magnetic state, whose order, uneven filling of the orbitals or slight distortion can give a site a gradient or an asymmetry that the structure's symmetry forbids. Where it makes a site's atoms differ, the largest is given. An NQR line leaves out the hyperfine field of that order, which would split it.", "The remaining notes are on the crystal's structure and ground state.", "In our tests on UO₂, CeO₂ and CeF₃, the gap in r²SCAN+U was about 1 to 3 eV too narrow (against the measured gaps in Chen and Kaltsoyannis, J. Phys. Chem. C 126, 11426, 2022; Lukens et al., Chemical Science, 2023; and Itoh et al., Journal of Luminescence, 2009).", "With spin–orbit coupling a gap in r²SCAN+U is usually too narrow, so it needn't be nearer the real one than the gap without.", "r²SCAN+U can choose the wrong magnetic order, or give one to a crystal that really has none."], "caution": "Some of these results are doubtful; see the notes after them.", "structure": {"cell": {"a": 9.887, "b": 5.985, "c": 7.812, "beta": 90.03}, "sites": [["Ce", "2a", 0, 0.0522, 0], ["Ce", "2a", 0.4383, 0.4475, 0.2489], ["W", "2a", 0.5775, 0.0019, 0.0244], ["W", "2a", 0.861, 0.4967, 0.7744], ["O", "2a", 0.4927, 0.2692, 0.5256], ["O", "2a", 0.4954, 0.2641, 0.9683], ["O", "2a", 0.5644, 0.0604, 0.2522], ["O", "2a", 0.6847, 0.5018, 0.2468], ["O", "2a", 0.7538, 0.0076, 0.4979], ["O", "2a", 0.8737, 0.439, 0.0025], ["O", "2a", 0.9438, 0.2309, 0.276], ["O", "2a", 0.9455, 0.2361, 0.7192], ["Br", "2a", 0.1941, 0.4942, 0.9975], ["Br", "2a", 0.2444, 0.0042, 0.2482]], "relaxed_in": "r²SCAN+U (U = 1 eV on Ce and 3 eV on W)", "starting_structure": "a measured one from the Crystallography Open Database"}, "values": {"sites": {"Ce1": {"Vzz_1e21_V_per_m2": null}, "Ce2": {"Vzz_1e21_V_per_m2": null}, "W1": {"Vzz_1e21_V_per_m2": 17.9, "asymmetry": 0.69}, "W2": {"Vzz_1e21_V_per_m2": 18.3, "asymmetry": 0.67}, "O1": {"Vzz_1e21_V_per_m2": 3.19, "asymmetry": 0.73, "isotope": "17O", "quadrupole_coupling_size_MHz": 1.97, "highest_NQR_line_MHz": 0.545}, "O2": {"Vzz_1e21_V_per_m2": 3.21, "asymmetry": 0.75, "isotope": "17O", "quadrupole_coupling_size_MHz": 1.98, "highest_NQR_line_MHz": 0.547}, "O3": {"Vzz_1e21_V_per_m2": 3.73, "asymmetry": 0.82, "isotope": "17O", "quadrupole_coupling_size_MHz": 2.31, "highest_NQR_line_MHz": 0.63}, "O4": {"Vzz_1e21_V_per_m2": 2.34, "asymmetry": 0.53, "isotope": "17O", "quadrupole_coupling_size_MHz": 1.45, "highest_NQR_line_MHz": 0.414}, "O5": {"Vzz_1e21_V_per_m2": 2.33, "asymmetry": 0.54, "isotope": "17O", "quadrupole_coupling_size_MHz": 1.44, "highest_NQR_line_MHz": 0.411}, "O6": {"Vzz_1e21_V_per_m2": 3.74, "asymmetry": 0.84, "isotope": "17O", "quadrupole_coupling_size_MHz": 2.32, "highest_NQR_line_MHz": 0.629}, "O7": {"Vzz_1e21_V_per_m2": 3.09, "asymmetry": 0.72, "isotope": "17O", "quadrupole_coupling_size_MHz": 1.91, "highest_NQR_line_MHz": 0.53}, "O8": {"Vzz_1e21_V_per_m2": 3.28, "asymmetry": 0.79, "isotope": "17O", "quadrupole_coupling_size_MHz": 2.03, "highest_NQR_line_MHz": 0.556}, "Br1": {"Vzz_1e21_V_per_m2": 8.37, "asymmetry": 0.79, "Vzz_axis": "towards a neighbouring O", "isotope": "79Br", "quadrupole_coupling_size_MHz": 62.4, "highest_NQR_line_MHz": 34.3}, "Br2": {"Vzz_1e21_V_per_m2": 8.45, "asymmetry": 0.73, "Vzz_axis": "towards a neighbouring O", "isotope": "79Br", "quadrupole_coupling_size_MHz": 63.1, "highest_NQR_line_MHz": 34.2}}}, "ground_state": {"method": "r²SCAN+U", "program": "dft", "energy_above_hull_meV_per_atom": 0, "magnetic_order": "ferromagnetic", "kind_of_order_is_decided_in_this_method": false}, "notes_on_the_results": {"notes": ["In 10²¹ V/m², Vzz comes out as −9.16 (asymmetry 0.44) at Ce1 and −9.32 (asymmetry 0.45) at Ce2. That isn't given as a value, since the f shell may be partly filled, and this calculation can't be relied on for which of its orbitals are filled.", "By Löwdin's projections, Br1's p orbital along the axis of Vzz holds 1.76 electrons, and the two across it 1.84 each on average; Br2's p orbital along the axis of Vzz holds 1.76 electrons, and the two across it 1.84 each on average. These counts move charge from anions to cations, so they compare only between sites with like neighbours, and to about 0.03 electron. In our tests an imbalance of under 0.2 electron followed the gradient poorly.", "Where the asymmetry is near 1, Vzz's sign and axis say little.", "The remaining notes are on the crystal's structure and ground state.", "The magnetic order is undecided, since the lowest states are too close to rank with confidence.", "The electrons with a U may settle in several states, and this is the lowest that a search found in this cell."]}, "run_times": {"this_property": ["r²SCAN+U single point with electric field gradients (28 atoms, 90 k-points, spin-polarised): 6.9 min on 16 vCPUs (Intel Xeon).", "r²SCAN+U single point (28 atoms, 90 k-points, spin-polarised): 5.7 min on 16 vCPUs (Intel Xeon).", "Together these used 3.3 vCPU-hours."]}}